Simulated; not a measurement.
{"film": "amorphous Si₄O₅N₂", "guest": "Ru", "charge": "0", "method": "Plane-wave PAW DFT in our DFT code, at Γ, in fixed periodic cells with one added atom of the guest. Many starts were proposed by a learned potential, and r²SCAN found every structure here, with a cutoff of 330 eV, coarse grids and a held total spin. Energies are single points at those structures, with a free spin and the program's search for lower electronic states, in r²SCAN, r²SCAN+rVV10 and PBEsol at 570 eV, and in HSE06 and DD-PBE0 at 510 eV. (The cutoffs are smooth, and the program's warnings quote their upper ends, 10% higher.) Another method may prefer another site, spin or path than r²SCAN's. DD-PBE0 is PBE0 with 1/ε∞ of exact exchange, here 0.39. A full shell with a wide gap was tested for a magnetic state only in r²SCAN. There is no spin–orbit coupling, and no thermal or zero-point term. A cell's highest filled and lowest empty Kohn–Sham levels are given where they lie at the guest, shifted for its images, which can put them outside the gap.", "cells": "The film is modelled by 6 periodic cells, with no surface, which were chosen from 32 for a low energy, a wide gap and few dangling bonds. First learned NEP potentials quenched them from the melt at a median rate of about 4 K/ps and a chosen density, with springs against gas molecules, and the learned PET-MAD-S 1.6 annealed those. r²SCAN, in an earlier build of our DFT code, then aged each by keeping whichever of over 100 local disturbances lowered it, and r²SCAN+rVV10 relaxed it to zero stress. This record uses 2 of them.", "check_against_measurements": "This film and charge haven't been checked. In the method's main check, which it missed, singly charged ions' barriers in SiO₂ and As₂Se₃ were about a quarter too low. Six looser comparisons were from 56% too low to 31% too high, and four disputed or doubtful measurements were missed by factors of 2 to 9.", "known_errors": "Cells' barriers scatter by a median 21% of their mean. A missed chain leaves a barrier too high, and a missed site too low. Searched twice as hard from another seed, 11 barriers under 2.8 eV moved by a mean of 7% (37% at worst). Higher ones are usually too high: 11 moved by a mean of 12% (39% at worst), mostly downwards. The RPA, at r²SCAN's structures, differed from 113 full shells' barriers by a mean of 4%, and VASP's r²SCAN from 14 barriers by 1%. In cells four times as large, 9 barriers at charge +1 moved by a mean of 1.4%, and 3 other saddles weren't found again. Real films have rarer and deeper traps, and other defects, than a few small cells do.", "film_alone": {"atoms_in_a_cell": {"N": 20, "O": 50, "Si": 40}, "density_g_per_cm3": 2.5, "r²SCAN_permittivity_at_Γ_as_a_median_of_three_cells": {"static": 4.71, "optical": 2.55}, "gap_at_Γ_eV": {"r²SCAN": 4.7, "r²SCAN+rVV10": 4.6, "PBEsol": 4.09, "HSE06": 5.65, "DD-PBE0": 7.7}}, "definitions": "A cell's barrier is the highest top on the lowest chain of hops found that takes the guest from its lowest site to a site at least 10 Å away, and counts from the lowest site. The search, in r²SCAN, pulled the guest from the low sites in many directions, ran elastic bands between some of them, converged the saddles that mattered, and relaxed to both sides of each. The other methods were run only at the first site and r²SCAN's one or two highest tops, so they can miss their own highest. It's that atom's own barrier, with no field and no other defect. The charge is the whole cell's, and the barrier has no correction for its images. The film's strain energy is that of its atoms as they stand, with the guest taken away, over the untouched film. Its lasting change compares the last site with the first, each emptied and relaxed. Two of the film's atoms count as bonded up to 0.33 Å over their covalent radii's sum, unless both are Si, Ge, B or P and they share two or more N, O or C neighbours. A bond is listed as broken or made only if their distance also changes by over 0.5 Å, and a metal's contacts with metals, Si or Ge aren't listed.", "this_charge's_mean_energy_over_the_stablest_at_mid-gap_eV": {"r²SCAN": 0.0, "HSE06": 0.0}, "mean_barrier_eV": {"r²SCAN": 2.8, "r²SCAN+rVV10": 2.79, "PBEsol": 3.33, "HSE06": 2.67, "DD-PBE0": 2.49}, "methods_spread_percent_of_r²SCAN's": 30, "methods_agree_on_the_cells'_order": true, "rates": {"about": "log₁₀ of the rate a second of such a move, from each method's mean barrier, with an assumed prefactor of 10¹³ a second, no field, and the film and the charge unchanged. An error of 0.2 eV is 1.5 powers of ten at 400 °C.", "100 °C": {"r²SCAN": -24.8, "r²SCAN+rVV10": -24.7, "PBEsol": -32.0, "HSE06": -23.1, "DD-PBE0": -20.6, "r²SCAN's_slowest_and_fastest_cells": [-30.8, -18.8]}, "400 °C": {"r²SCAN": -8.0, "r²SCAN+rVV10": -7.9, "PBEsol": -11.9, "HSE06": -7.0, "DD-PBE0": -5.6, "r²SCAN's_slowest_and_fastest_cells": [-11.3, -4.6]}}, "by_cell": {"cell 1": {"search": "210 pulls and 13 bands met 88 sites and 18 converged saddles, in 8,006 force calls, of which the last 4,041 gained little or nothing.", "barrier_eV": {"r²SCAN": 2.36, "r²SCAN+rVV10": 2.39, "PBEsol": 2.7, "HSE06": 2.24, "DD-PBE0": 2.16}, "r²SCAN": {"lowest_site": {"film's_bonds_changed": "none", "neighbours_Å": "N 2.03, N 2.10, Si 2.33", "guest's_Bader_charge_e": 0.11, "cell's_moment_μB": 2.0, "guest's_Hirshfeld_moment_μB": 1.82, "highest_filled_level": {"over_the_film's_valence_edge_eV": 1.62, "share_on_the_guest": 0.61}, "lowest_empty_level": {"over_the_film's_valence_edge_eV": 3.3, "share_on_the_guest": 0.77}, "film's_strain_energy_eV": 1.61, "atoms_within_3.6_Å_of_the_guest_xyz": "N -0.94 -0.20 1.79; N 0.37 -0.76 -1.92; Si -1.60 -1.56 0.66; Si -0.44 0.76 -2.44; Si -0.52 -2.27 -2.03; N -1.74 -2.43 -0.87; N -0.95 2.36 -1.83; Si 1.87 -1.66 -2.05; O 3.02 -1.03 -1.09; O -3.14 -0.91 1.06; Si -2.59 0.01 2.31; Si -0.50 -0.25 3.44; O -2.42 2.56 0.33"}, "highest_top": {"distance_from_the_lowest_site_Å": 5.3, "film's_bonds_changed_since_then": "none", "neighbours_Å": "O 2.28, Si 2.36, O 2.42", "guest's_Bader_charge_e": 0.17, "cell's_moment_μB": 2.0, "guest's_Hirshfeld_moment_μB": 1.98, "highest_filled_level": {"over_the_film's_valence_edge_eV": 2.79, "share_on_the_guest": 0.85}, "lowest_empty_level": {"over_the_film's_valence_edge_eV": 3.76, "share_on_the_guest": 0.53}, "film's_strain_energy_eV": 0.71, "atoms_within_3.6_Å_of_the_guest_xyz": "O -1.66 0.98 -1.23; Si -2.21 0.73 0.38; O -1.17 1.64 1.34; O -0.09 -0.22 -2.93; Si 0.00 2.77 1.18; N 1.66 2.20 1.43; Si -1.59 0.46 -2.76; N -3.25 -0.75 0.68"}, "hops": [{"top_eV": 1.53, "neighbours_at_the_top_Å": "N 2.32, Si 2.37, N 2.41, Si 2.95", "next_site_eV": 0.75, "neighbours_there_Å": "N 1.96, Si 2.26, O 2.47, Si 3.14", "guest_moves_Å": 4.9, "film's_largest_move_Å": 0.9}, {"top_eV": 2.36, "neighbours_at_the_top_Å": "O 2.28, Si 2.36, O 2.42", "next_site_eV": 1.39, "neighbours_there_Å": "N 2.03, Si 2.22, O 2.62, O 2.70", "guest_moves_Å": 3.5, "film's_largest_move_Å": 1.0}, {"top_eV": 2.06, "neighbours_at_the_top_Å": "N 2.29, N 2.43, Si 2.53", "next_site_eV": 1.24, "neighbours_there_Å": "N 2.14, Si 2.28", "guest_moves_Å": 2.9, "film's_largest_move_Å": 0.6}, {"top_eV": 2.1, "neighbours_at_the_top_Å": "O 2.37, N 2.39, Si 2.49, O 2.50", "next_site_eV": 1.2, "neighbours_there_Å": "O 2.07, O 2.11, Si 2.29", "guest_moves_Å": 2.3, "film's_largest_move_Å": 0.7, "lesser_sites_passed": 1}, {"top_eV": 1.68, "top_is": "a site with next to no barrier beside it", "neighbours_at_the_top_Å": "Si 2.23, O 2.30, N 2.35, O 2.39, N 2.50", "next_site_eV": 1.68, "neighbours_there_Å": "Si 2.23, O 2.30, N 2.35, O 2.39, N 2.50", "guest_moves_Å": 1.5, "film's_largest_move_Å": 0.3}], "film's_bonds_changed_at_the_end": {"made": {"Si–O": 1}}, "lasting_change_in_the_film_eV": 0.0}}, "cell 2": {"search": "16 paths that a learned potential proposed, 1703 pulls (212 of them drawing together atoms of the film that had lost a bond) and 30 bands met 242 sites and 93 converged saddles, in 43,213 force calls, of which the last 14,259 gained little or nothing.", "barrier_eV": {"r²SCAN": 3.24, "r²SCAN+rVV10": 3.19, "PBEsol": 3.97, "HSE06": 3.09, "DD-PBE0": 2.83}, "r²SCAN": {"lowest_site": {"film's_bonds_changed": {"broken": {"Si–N": 3, "Si–O": 1}, "made": {"Si–N": 1, "Si–O": 1}}, "neighbours_Å": "N 1.94, N 2.06, Si 2.36, Si 2.40", "guest's_Bader_charge_e": 0.21, "cell's_moment_μB": 2.0, "guest's_Hirshfeld_moment_μB": 1.65, "highest_filled_level": {"over_the_film's_valence_edge_eV": 0.85, "share_on_the_guest": 0.82}, "lowest_empty_level": {"over_the_film's_valence_edge_eV": 2.44, "share_on_the_guest": 0.71}, "film's_strain_energy_eV": 3.99, "atoms_within_3.6_Å_of_the_guest_xyz": "N 1.46 -1.28 -0.14; N -1.57 1.33 -0.09; Si 1.54 1.33 1.20; Si -1.55 0.77 -1.66; O 0.33 1.37 2.32; Si 2.36 -1.58 -1.59; O 2.67 0.45 2.00; Si -2.81 1.76 0.97; O -2.77 -0.21 -2.10; Si 2.31 -2.57 0.64; O -1.11 1.49 -3.05"}, "highest_top": {"distance_from_the_lowest_site_Å": 5.3, "film's_bonds_changed_since_then": {"broken": {"Si–N": 1}, "made": {"Si–N": 2}}, "neighbours_Å": "N 2.30, O 2.71", "guest's_Bader_charge_e": 0.76, "cell's_moment_μB": 2.0, "guest's_Hirshfeld_moment_μB": 2.77, "highest_filled_level": {"over_the_film's_valence_edge_eV": 1.18, "share_on_the_guest": 0.91}, "lowest_empty_level": {"over_the_film's_valence_edge_eV": 2.75, "share_on_the_guest": 0.86}, "film's_strain_energy_eV": 2.6, "atoms_within_3.6_Å_of_the_guest_xyz": "N -0.75 1.30 1.74; O -1.68 1.01 -1.87; O -2.12 -1.57 -0.83; O 0.12 -2.80 -0.36; O 1.64 0.12 2.32; Si -1.98 -0.58 -2.15; O 1.11 0.32 -2.87; Si 0.28 0.67 3.04; Si -0.84 2.89 1.06; O -0.74 -1.39 -2.85; O -1.99 2.80 -0.07; Si -1.47 -3.09 -0.61; O 0.61 3.38 0.59; Si -2.18 0.81 2.70"}, "hops": [{"top_eV": 2.24, "neighbours_at_the_top_Å": "N 2.03, N 2.04, Si 2.26, O 2.39", "next_site_eV": 1.55, "neighbours_there_Å": "N 2.00, N 2.01, Si 2.29, O 2.47", "guest_moves_Å": 0.5, "film's_largest_move_Å": 1.3}, {"top_eV": 3.24, "neighbours_at_the_top_Å": "N 2.30, O 2.71", "next_site_eV": 1.68, "neighbours_there_Å": "O 2.18, N 2.19, Si 2.20, O 2.35, O 2.61", "guest_moves_Å": 8.1, "film's_largest_move_Å": 1.4, "lesser_sites_passed": 6}, {"top_eV": 2.31, "neighbours_at_the_top_Å": "O 2.03, O 2.09, Si 2.22, O 2.33", "next_site_eV": 1.25, "neighbours_there_Å": "O 2.14, N 2.18, Si 2.30, O 2.39, Si 2.44", "guest_moves_Å": 2.3, "film's_largest_move_Å": 0.2}], "film's_bonds_changed_at_the_end": {"broken": {"Si–N": 1}, "made": {"Si–N": 2}}, "lasting_change_in_the_film_eV": 1.07}}}, "doubts": ["Some of these results are doubtful; see the notes after them."], "notes_on_the_results": {"doubts": ["At the highest top in cell 2, in r²SCAN, r²SCAN+rVV10, PBEsol, HSE06 and DD-PBE0, much of the spin lies in the film, away from the guest.", "In cell 2 the guest leaves the film damaged, so a lower way probably exists, which may be a collective one."]}, "run_times": ["further relaxations at one charge, in r²SCAN at the searches' cutoff, in our DFT code, 2 runs (111 atoms): 2,553 to 7,365 s each on 16 vCPUs (Intel Xeon, Intel Xeon 6975P-C).", "a stretch of the search for hops, in r²SCAN at the searches' cutoff, in our DFT code, 6 runs (111 atoms): 3,367 to 8,796 s each on 16 vCPUs (Intel Xeon, Intel Xeon 6975P-C).", "a stretch of the search for hops, in r²SCAN at the searches' cutoff, in our DFT code, 5 runs (111 atoms): 1,053 to 4,232 s each on one H100.", "bands that could complete a lower chain, in r²SCAN at the searches' cutoff, in our DFT code, 2 runs (111 atoms): 57 to 82 s each on one H100.", "single points in r²SCAN, with the search for lower states, in our DFT code, 6 runs (110 to 111 atoms): 129 to 2,019 s each on 8 vCPUs (AMD EPYC, AMD EPYC 9755, Intel Xeon).", "single points in r²SCAN, then r²SCAN+rVV10, then PBEsol, with the search for lower states, in our DFT code, 4 runs (111 atoms): 258 to 603 s each on 8 vCPUs (AMD EPYC 9755, Intel Xeon).", "single points in HSE06, then DD-PBE0, with the search for lower states, in our DFT code, 4 runs (111 atoms): 35 to 69 s each on one H100.", "relaxations of the film with the guest taken out, in r²SCAN at the searches' cutoff, in our DFT code, 2 runs (110 atoms): 205 to 247 s each on 4 vCPUs (AMD EPYC, AMD EPYC 9755).", "searches for saddles and their ends with a learned potential, and not DFT, 2 runs (111 atoms): 276 to 298 s each on one shared H100.", "saddles from proposed paths, in r²SCAN at the searches' cutoff, in our DFT code (111 atoms): 12,030 s on 16 vCPUs (Intel Xeon)."]}